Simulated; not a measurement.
{"formula": "NaBe2(BO3)F2", "space_group": "C2", "property": "piezoelectric response", "method": {"name": "r²SCAN, from the Berry phases and stresses of strained cells, the Born charges and the vibrations at Γ, at 0 K", "program": "dft", "known_error": "In our tests of r²SCAN on three crystals like wurtzite, d₃₃ was 2 to 20% from the measured one, and a soft crystal's coefficients, or those whose electrons' and atoms' parts largely cancel, can be much further off."}, "notes": ["The remaining notes are on the crystal's structure and ground state.", "The gap in r²SCAN is typically 20 to 30% too narrow, by our tests."], "values": {"largest_longitudinal_e_C_per_m2": null, "largest_longitudinal_d_pC_per_N": null, "largest_shear_d_pC_per_N": null, "size_of_hydrostatic_d_pC_per_N": null, "largest_longitudinal_g_mV_m_per_N": null, "largest_thickness_coupling_k2_percent": null, "largest_shear_thickness_coupling_k2_percent": null, "largest_clamped_film_e31f_C_per_m2": null, "largest_harvesting_figure_GPa": null, "e_C_per_m2": null, "d_pC_per_N": null}, "structure": {"cell": {"a": 12.523, "b": 8.674, "c": 7.582, "beta": 113.76}, "sites": [["Na", "2a", 0, 0, 0], ["Na", "2a", 0, 0.3972, 0], ["Na", "2b", 0, 0.263, 0.5], ["Na", "2b", 0, 0.8555, 0.5], ["Be", "4c", 0.1805, 0.4866, 0.7985], ["Be", "4c", 0.188, 0.7652, 0.3004], ["Be", "4c", 0.2163, 0.0172, 0.8048], ["Be", "4c", 0.2237, 0.2348, 0.3047], ["B", "4c", 0.2104, 0.7539, 0.9749], ["B", "4c", 0.2258, 0.4958, 0.4844], ["O", "4c", 0.1993, 0.6751, 0.8118], ["O", "4c", 0.2048, 0.6739, 0.1268], ["O", "4c", 0.2205, 0.4139, 0.6354], ["O", "4c", 0.2244, 0.6529, 0.4859], ["O", "4c", 0.2328, 0.9099, 0.991], ["O", "4c", 0.2381, 0.4198, 0.3351], ["F", "4c", 0.0543, 0.4416, 0.7532], ["F", "4c", 0.0642, 0.8259, 0.247], ["F", "4c", 0.0888, 0.0594, 0.6938], ["F", "4c", 0.0963, 0.196, 0.1872]], "relaxed_in": "r²SCAN", "starting_structure": "a measured one from the Crystallography Open Database"}, "ground_state": {"method": "r²SCAN", "program": "dft", "energy_above_hull_meV_per_atom": 6, "magnetic_order": "none"}, "notes_on_the_results": {"notes": ["No reliable coefficients were found. A vibration at Γ is imaginary, at 41i cm⁻¹, so in r²SCAN the crystal would distort, unless zero-point motion or heat holds it. The response to a strain is given only at a minimum. That vibration's kinetic energy is 55% Na, 31% F and 10% O. Moving the atoms along the vibration at 41i cm⁻¹ would lower the space group to P1."]}, "run_times": {"this_property": ["r²SCAN DFPT Γ-point phonons, permittivity and Born charges with their ground state (36 atoms, 24 k-points, further k-points of its own for the field's response): 2.6 min on 16 vCPUs (Intel Xeon)."]}}